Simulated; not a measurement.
{"formula": "Ga2SiS", "space_group": "I-42d", "property": "point defect", "of": {"defect": "N on S's site"}, "method": {"name": "HSE06 supercell at one k-point, with the atoms held where r²SCAN left them after a search in PBEsol, and corrected for its size", "program": "VASP 6.6.1, with our DFT code for the band gap and the permittivities, and pydefect 0.10.1 for the correction"}, "notes": ["Charges from +1 to −1 were calculated, in a supercell of 48 atoms whose images lie 10.4 Å apart. There, at one mean-value k-point, away from Γ, VASP relaxed ten defect structures with PBEsol, and then, with r²SCAN, the best at each charge that the defect held. A relaxation stops, often at its first step in the second functional, once it is predicted to gain under 4 meV more in the first or 8 meV in the second, and that gain is counted. One that runs out of steps may have up to 50 meV left. The size correction (after Kumagai and Oba) uses a static permittivity of 13.5 to 14.8 by axis.", "Only the nearest neighbours are listed, so longer bonds may be left out.", "A shallow level's depth isn't the hybrid's own, since the model takes its mass and permittivity from the study in r²SCAN.", "The remaining notes are on the crystal's structure and ground state.", "The gap in r²SCAN is typically 20 to 30% too narrow, by our tests."], "caution": "Some of these results are doubtful; see the notes after them.", "values": {"host_band_gap_eV": 2.12, "stable_charges": [0, -1], "transition_levels": [{"charges": "0/-1", "above_valence_band_eV": 0.04, "below_conduction_band_eV": 2.07, "kind": "shallow acceptor"}]}, "structure": {"cell": {"a": 5.536, "c": 11.236}, "sites": [["Ga", "8d", 0.2392, 0.25, 0.125], ["Si", "4a", 0, 0, 0], ["S", "4b", 0, 0, 0.5]], "relaxed_in": "r²SCAN", "starting_structure": "a calculated one from the Alexandria database"}, "ground_state": {"method": "r²SCAN", "program": "our DFT code", "energy_above_hull_meV_per_atom": 51, "magnetic_order": "none"}, "notes_on_the_results": {"notes": ["VASP then ran HSE06 on two of the defect's structures and on the perfect cell, with the atoms held. Those are the states that were stable in r²SCAN or might become so, and the hybrid hasn't tested any other charge. The valence-band top is the perfect cell's highest level, moved by r²SCAN's step from its k-point to the true top, and the gap of 2.1 eV is HSE06's by our DFT code.", "As the Fermi level rises through the gap, the defect's charge goes from 0 to −1. (0/−1) is shallow: no deeper state of its hole was found, and a hydrogen-like model with a calculated band mass of 0.63 free-electron masses binds it by roughly 0.044 eV. No positive state was found to be stable in the gap.", "Counting from the valence-band top, the study from r²SCAN's energies, in the same gap, has (0/−1) shallow, about 0.044 eV from the valence-band top by a hydrogen-like model.", "At a charge of −1, it has 4 Ga at 2.04 Å, where S had 4 Ga at 2.44 Å.", "In HSE06 some of the charge is in a band at a charge of 0, so that state is left out.", "These further numbers aren't settled. A state at a charge of 0 isn't counted, since some of the charge is in a band. If it is counted, then by HSE06's own states, at 0 and −1, (0/−1) lies 0.23 eV above the valence-band top. The energy of so spread a hole depends on the cell. At its one k-point, the perfect crystal's highest filled level lies 0.09 eV below the valence-band top, and the hole gains up to 0.13 eV by exchange with itself."], "on_the_method": {"known_error": "Only two deep acceptors' levels were checked, which were 0.06 and 0.13 eV deeper than measured."}}, "run_times": {"this_property": ["Our DFT code, r²SCAN single point (8 atoms, 75 k-points): 6 s on 4 vCPUs (AMD EPYC).", "Our DFT code, HSE06 single point with band energies (8 atoms, 75 k-points, bands at 2 k-points): 42 s on 16 vCPUs (AMD EPYC).", "Our DFT code, r²SCAN single point with band energies (8 atoms, 147 k-points, bands at 4 k-points): 6 s on 4 vCPUs (Intel Xeon 6975P-C).", "Our DFT code, r²SCAN DFPT Γ-point phonons, permittivity and Born charges with their ground state (8 atoms, 5×5×5 k-mesh, 9×9×9 k-mesh for the density and further k-points of its own for the field's response): 46 s on 16 vCPUs (AMD EPYC).", "pydefect, finite-size charge corrections, 10 runs: 2 to 4 s each on 4 vCPUs, summing to 30 s.", "Its runs, timed or not, include those on the perfect crystal, and the semilocal search for the defect's structures."]}}